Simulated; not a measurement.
{"step": "Si2H6* → 2 SiH3*", "covered_by": "Si*, 12 in the cell, or 8.8 a nm²", "face": "C54-TiSi₂(111)", "about": "Part of a network of reactions for the thermal atomic layer deposition of TiSi2 on itself. The slab was cut from the crystal at rev-vdW-DF2's lattice (a = 4.805, b = 8.267, c = 8.541 Å), and is 6.9 Å thick, with its lowest 42% of atoms held and Si outermost. In rev-vdW-DF2 it had the lowest surface energy of 26 endings of 9 low-index faces that aren't polar, each in its smallest cell, at chemical potentials midway between those of the film's equilibria with its two neighbouring solids. In rev-vdW-DF2's tests of this slab with Cl, CO and an adatom, a finer k-mesh than the energies' moved an energy of adsorption by up to 0.01 eV (1.1%), a wider cell (where the site was the same) by 0.006 eV (0.5%), and more held layers by 0.04 eV (3.5%), where the percentages are of those energies' mean size. The film is taken to be this form of the crystal, though it may grow in another, or be amorphous.", "method": "Plane-wave PAW DFT in our DFT code. rev-vdW-DF2 made the structures and vibrations, from starts that learned potentials proposed, and r²SCAN+rVV10, optB88-vdW and RPBE are single points on those structures. optB88-vdW is close kin to rev-vdW-DF2, so their agreement shows little. RPBE has no dispersion, so it binds large fragments too weakly, to the slab and to each other. A star marks what is adsorbed. Energies are electronic, with no zero-point energy unless they say so. PET-MAD ran with D3 dispersion. The slab is Ti24Si48, with its lowest 30 atoms held, in a cell of 1.36 nm² by 27.5 Å, with a dipole correction. Its k-mesh is 2×2 shifted for structures and 3×3 for energies, which are extrapolated from a Gaussian smearing of 0.2 eV. Each energy had a search for lower electronic states. rev-vdW-DF2's also tested for a magnet, and the other methods have spin only where it found one. In a bond or a structure the slab's atoms are marked (s) and the layer's (l), and z is from the slab's highest atom under the layer alone. Atoms count as bonded within 1.22 times the sum of their covalent radii plus 0.1 Å, and hollows of different stacking aren't told apart. Wavenumbers are with the slab held still, so by the reduced mass the stretch of a bond to one of its atoms is too low, by up to about half where that atom is much the lighter. The layer is held still too, so the stretch of a heavy atom's bond to one of its light atoms can be several times too low. The layer serves as the surface. Its atoms stay near their places in the lowest arrangement found in which all touch the slab, and none of the slab's moves by over about 1.8 Å. Each energy is taken against that layer alone. Whatever the equation names is added to the whole layer. Whether such a layer would form, or last at a process's temperature, isn't tested here. Each reactant and product is at its lowest found, in a cell of its own with the whole layer. But Si2H6* was sought by landing the free molecule, so a lower form may lie behind a barrier. A path may pass through such a form, and the values still count from the given one.", "the_layer_alone_in_rev-vdW-DF2": {"copies_by_their_bonds": {"Si to 4 Si and 2 Ti": 6, "Si to 2 Si and 1 Ti": 6}, "contacts_of_bonding_length_between_copies": {"Si–Si": 12}, "it_rebuilds_the_face": "It moves atoms of the slab by up to about 1.2 Å."}, "search": "The learned potential PET-MAD began 18 scans and 40 guesses with the bonds half made, and refined the lowest. DFT tried 2 of its lowest paths, and a lower one may exist. Moves between sites are taken to be faster than the step.", "known_errors": ["Against 15 barriers of small molecules on Ru, Rh, Ir and NiAl, derived from measurements (three are those of functionals that match molecular beams, one of them RPBE), the mean absolute error was 0.41 eV (46% of the mean size) in rev-vdW-DF2, 0.50 (55%) in r²SCAN+rVV10, 0.35 (39%) in optB88-vdW and 0.16 (18%) in RPBE. On average rev-vdW-DF2 put the 7 from the gas 0.56 eV (77%) too low, the 5 splittings on the surface 0.29 eV (31%) too low and the 3 recombinations 0.28 eV (22%) too high. In rev-vdW-DF2, 29 differences between them of over 0.2 eV (0.87 on average) were 58% off, and 86% had the right sign. So rev-vdW-DF2 missed our pass mark (0.2 eV and 25%, with differences under 50% off and 85% right in sign). RPBE met it. Trends between faces are barely tested. No measured case had a halogen, a precursor or a large ligand, or was on Mo or a silicide.", "That check is of clean faces. Among spectators only two values were checked, water's binding among O on Ru and CO's barrier to burning among O on Rh (with 0.44 of a layer, against the measured 0.5), and the mean absolute error was 0.18 eV (20% of the mean size) in rev-vdW-DF2, 0.33 (37%) in r²SCAN+rVV10, 0.18 (21%) in optB88-vdW and 0.27 (30%) in RPBE. These are too few for a pass.", "A lower arrangement may exist. A fragment that is no step's reactant has seldom had such a start.", "Of 161 random states and tops on covered faces, a search twice as long from another seed found one lower by over 0.1 eV for 29 (18%), by 1.12 eV at most, and only a higher one for 25. It found one for 1 of the 2 that had none.", "In 14 random cases with no spin in the narrower cells, VASP's r²SCAN+rVV10 gave the saddles' heights over their two ends within 0.008 eV of this program's on average (1.0% of their mean size), and 0.04 eV at worst."], "outcome": "The top is a saddle that was converged on DFT's forces, with a negative curvature along its mode. DFT relaxations from its two sides gave the structures before and after it. Those could stop at 0.05 eV/Å, so either may be a shelf and no true minimum.", "top_above_the_reactants_eV": {"covered": {"rev-vdW-DF2": 0.9, "r²SCAN+rVV10": 0.89, "optB88-vdW": 1.01, "RPBE": 1.11, "range": "0.22 eV, 23% of their mean size (0.12 eV without RPBE)"}}, "top_above_the_free_molecule_eV": {"covered": {"rev-vdW-DF2": 0.54, "r²SCAN+rVV10": 0.55, "optB88-vdW": 0.56, "RPBE": 1.33, "range": "0.79 eV, 106% of their mean size (0.02 eV without RPBE)", "signs": "agree"}}, "top_above_the_products_eV": {"covered": {"rev-vdW-DF2": 1.77, "r²SCAN+rVV10": 1.94, "optB88-vdW": 1.8, "RPBE": 1.94, "range": "0.17 eV, 9% of their mean size (0.17 eV without RPBE)"}}, "reaction_energy_eV": {"covered": {"rev-vdW-DF2": -0.87, "r²SCAN+rVV10": -1.05, "optB88-vdW": -0.79, "RPBE": -0.84, "range": "0.26 eV, 29% of their mean size (0.26 eV without RPBE)", "signs": "agree"}, "clean": {"rev-vdW-DF2": -0.34, "r²SCAN+rVV10": -0.37, "optB88-vdW": -0.3, "RPBE": -0.29}}, "rates": {"about": "By transition-state theory, at kT/h over the highest in free energy of the top and the two sides, with no tunnelling, diffusion or count of equivalent paths. Where two fragments meet, a constant is per site, and is to be multiplied by both coverages. The adsorbate's atoms vibrate harmonically on a rigid slab, with imaginary modes and those under 50 cm⁻¹ raised to that, which understates the entropy of what is loosely bound. They leave out the layer's own vibrations and the entropy of its arrangements.", "°C": [200, 300, 400], "forward": {"rev-vdW-DF2_zero_point_change_to_the_top_eV": -0.04, "rev-vdW-DF2_prefactor_over_the_top_at_300_°C_per_s": "8.6e+11", "log10_rate_constant_per_s": {"rev-vdW-DF2": [2.7, 4.3, 5.5], "r²SCAN+rVV10": [2.8, 4.4, 5.5], "optB88-vdW": [1.6, 3.4, 4.7], "RPBE": [0.5, 2.5, 3.9], "range": [2.3, 1.9, 1.6], "range_without_RPBE": [1.2, 1.0, 0.8]}}, "backward": {"rev-vdW-DF2_zero_point_change_to_the_top_eV": -0.04, "rev-vdW-DF2_prefactor_over_the_top_at_300_°C_per_s": "1.5e+12", "log10_rate_constant_per_s": {"rev-vdW-DF2": [-6.3, -3.1, -0.8], "r²SCAN+rVV10": [-8.1, -4.5, -2.0], "optB88-vdW": [-6.6, -3.3, -1.0], "RPBE": [-8.1, -4.6, -2.1], "range": [1.8, 1.5, 1.3], "range_without_RPBE": [1.8, 1.4, 1.2]}}, "from_the_gas": {"about": "Of an ideal gas that is trapped at every collision, and then either leaves or takes this step, on 15 sites a nm².", "collisions_per_site_and_s_at_10_Pa": [10000.0, 9300.0, 8600.0], "log10_chance_per_collision": {"rev-vdW-DF2": [-9.1, -7.9, -7.1], "r²SCAN+rVV10": [-9.2, -8.1, -7.2], "optB88-vdW": [-9.3, -8.1, -7.2], "RPBE": [-17.5, -14.9, -13.0], "range": [8.4, 7.0, 5.9], "range_without_RPBE": [0.2, 0.2, 0.1]}}}, "in_rev-vdW-DF2": {"apart": {"Si2H6*": "no bond to the slab", "SiH3*": "Si to 1 Si"}, "along_the_path": {"before": {"eV_against_the_top_on_the_structures_mesh": -0.88, "parting_Si1–Si5_Å": 2.35, "bonded": "no bond to the slab"}, "top": {"eV_against_the_top_on_the_structures_mesh": 0.0, "parting_Si1–Si5_Å": 2.58, "bonded": "Si to 1 Si (×2)"}, "after": {"eV_against_the_top_on_the_structures_mesh": -0.93, "parting_Si1–Si5_Å": 3.54, "bonded": "Si to 1 Si (×2)"}}, "at_the_top": {"bonds_to_the_slab_Å": {"Si1–Si(l)": [2.81], "Si5–Si(l)": [2.52]}, "own_bonds_Å": {"Si1–H2": 1.49, "Si1–H3": 1.5, "Si1–H4": 1.49, "Si1–Si5": 2.58, "Si5–H6": 1.51, "Si5–H7": 1.5, "Si5–H8": 1.49}, "bader_charge_e": 0.16, "bader_charges_e": {"Si1": 1.97, "H2": -0.64, "H3": -0.62, "H4": -0.64, "Si5": 1.95, "H6": -0.61, "H7": -0.62, "H8": -0.63}, "work_function_eV": {"the_layer_alone": 5.03, "with_it": 4.62}, "wavenumbers_cm-1": "195i 43 62 63 120 175 253 273 364 403 476 512 764 815 846 878 904 922 2010 2087 2107 2141 2144 2183", "structure_Å": "Si1 0.00 0.00 3.34; H2 0.04 -1.32 2.64; H3 -0.44 -0.21 4.76; H4 1.30 0.73 3.32; Si5 -1.99 1.64 3.16; H6 -2.85 2.64 2.44; H7 -1.19 2.45 4.14; H8 -2.89 0.66 3.83; Si(l) -1.09 0.93 0.92"}}, "notes": ["On the clean face's lowest proposed path DFT found no saddle, as it only falls towards the products, so there is no top to compare.", "Si2H6* is bound differently on the clean face (Si to 1 Si and 1 Ti; H to 1 Si and 1 Ti), so the two faces' values are of unlike states.", "Si2H6* is taken as it lands from the gas, with no full bond from its Si to the slab. A form with one may be much lower, and may be the one in which it lands on another face.", "In RPBE the reactant lies above the free molecule at this structure, so barriers and rates from that state mean little there."], "doubts": ["Some of these results are doubtful; see the notes after them."], "notes_on_the_results": {"doubts": ["In rev-vdW-DF2 2 of 5 starts of Si2H6* on the clean face didn't stay as they were. The lowest of those became SiH3SiH2* + H*, 0.02 eV below the given state, which may be short-lived."]}, "run_times": ["a search for a fragment's layers with the learned potential PET-MAD (102 atoms): 2,171 s on 16 vCPUs (AMD EPYC).", "anneals by molecular dynamics, and relaxations with a learned potential, and not DFT (84 atoms): 143 s on one shared H100.", "relaxations with a learned potential, and not DFT (84 atoms): 1 s on one shared H100.", "rev-vdW-DF2 relaxation of a slab in our DFT code, 3 runs (84 atoms): 53 to 68 s each on 16 vCPUs (AMD EPYC, Intel Xeon).", "rev-vdW-DF2 single point on a slab in our DFT code, with a search for lower electronic states, 4 runs (84 to 92 atoms): 19 to 460 s each on 16 vCPUs (AMD EPYC, Intel Xeon).", "a search for a fragment's poses with the learned potential PET-MAD (92 atoms): 196 s on 16 vCPUs (AMD EPYC).", "a search for a step's saddles with the learned potential PET-MAD (92 atoms): 1,017 s on 16 vCPUs (Intel Xeon).", "rev-vdW-DF2 search for a saddle and its ends in our DFT code, with the learned potential PET-MAD choosing the steps (92 atoms): 688 s on 16 vCPUs (AMD EPYC).", "r²SCAN+rVV10 single point on a slab in our DFT code, with a search for lower electronic states, 2 runs (84 to 92 atoms): 252 to 307 s each on 16 vCPUs (Intel Xeon).", "optB88-vdW single point on a slab in our DFT code, with a search for lower electronic states, 2 runs (84 to 92 atoms): 36 to 48 s each on 16 vCPUs (AMD EPYC).", "RPBE single point on a slab in our DFT code, with a search for lower electronic states, 2 runs (84 to 92 atoms): 29 to 47 s each on 16 vCPUs (AMD EPYC, Intel Xeon).", "rev-vdW-DF2 force constants of an adsorbate by finite differences in our DFT code, 2 runs (92 atoms): 296 to 433 s each on 16 vCPUs (AMD EPYC, Intel Xeon)."]}